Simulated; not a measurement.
{"formula": "SrMg2Sb2", "space_group": "P-3m1", "property": "surface energy and band edges", "of": {"face": "(1 0 -1 2)", "termination": "half a plane of Sr, with Mg at 0.22 Å beneath it as cut"}, "method": {"name": "r²SCAN+rVV10 on a slab", "program": "dft", "known_error": "In our r²SCAN tests on ten faces, ionisation energies were 0.8 eV too low on average and up to 1.7 (MgO and ZnO), and seven faces' affinities 0.4 eV off on average and up to 1.2; the surface energy is untested."}, "notes": ["The cut leaves half of one plane on each side, and a face that ends in a whole plane can have very different values.", "The cut breaks 9.4 Sr–Sb (3.38 Å) and 3.8 Mg–Sb (2.86 Å) bonds per nm², besides 13.2 Sr–Mg (3.98 Å) and 1.9 Mg–Mg (3.37 Å) contacts, for the two new faces together.", "The slab is bare and stoichiometric. A learned potential (PET-OMat) chose its cut and starting positions, from which r²SCAN+rVV10 relaxed it, with its middle held. A reconstruction may have been missed.", "The remaining notes are on the crystal's structure and ground state.", "The gap in r²SCAN+rVV10 is typically 20 to 30% too narrow, by our tests.", "With spin–orbit coupling a gap in r²SCAN+rVV10 is usually too narrow, so it needn't be nearer the real one than the gap without."], "values": {"surface_energy_J_per_m2": 0.74, "ionisation_energy_eV": 3.56, "electron_affinity_eV": 2.25, "gap_at_face_eV": 1.31, "tensile_surface_stress_averaged_over_directions_N_per_m": 0.1, "outer_atoms_move_out_from_slab_middle_A": {"Sr": -0.2}}, "structure": {"cell": {"a": 4.708, "c": 7.821}, "sites": [["Sr", "1a", 0, 0, 0], ["Mg", "2d", "1/3", "2/3", 0.3723], ["Sb", "2d", "1/3", "2/3", 0.7429]], "relaxed_in": "r²SCAN+rVV10", "starting_structure": "a measured one from the Crystallography Open Database", "slab": {"atoms": 80, "thickness_A": 22.6, "surface_cell": {"a": 9.42, "b": 11.3, "gamma": 90.0}}}, "ground_state": {"method": "r²SCAN+rVV10", "program": "dft", "energy_above_hull_meV_per_atom": 0, "magnetic_order": "none"}, "notes_on_the_results": {"notes": ["A calculation of the band edges in HSE06 failed.", "The values leave out spin–orbit coupling, which takes the crystal's gap from 1.31 to 1.10 eV, and can move both band edges.", "Another cut of this face gives 0.73 J/m²."]}, "run_times": {"this_property": ["The learned potential PET-OMat, first guess at the structure, which DFT may not use (5 atoms): 8 s on 4 vCPUs (AMD EPYC).", "The learned potential PET-OMat, screening and relaxations of candidate slabs, 3 runs (at most 128 atoms): from 17 s (1 face) to 2.6 min (12 faces) on 16 vCPUs, summing to 3.4 min.", "r²SCAN+rVV10 relaxation in a fixed cell, 7 runs (cell with vacuum): from 7 s (15 atoms, 16 k-points, 2 steps) to 85 s (80 atoms, 4 k-points, 4 steps) on 16 vCPUs (AMD EPYC), summing to 4.2 min.", "r²SCAN+rVV10 relaxation in a fixed cell (10 atoms, 16 k-points, cell with vacuum, 4 steps): 7 s on 4 vCPUs (AMD EPYC).", "r²SCAN+rVV10 single point, 8 runs (cell with vacuum): from 13 s (20 atoms, 15 k-points) to 69 s (80 atoms, 6 k-points) on 16 vCPUs (AMD EPYC), summing to 3.9 min.", "r²SCAN+rVV10 single point, 8 runs: from 4 s (5 atoms, 100 k-points) to 10 s (20 atoms, 9 k-points, cell with vacuum) on 4 vCPUs (AMD EPYC), summing to 49 s.", "r²SCAN+rVV10 single point with band energies, 4 runs (cell with vacuum): from 9 s (15 atoms, 25 k-points, bands at 12 k-points) to 2.4 min (80 atoms, 6 k-points, bands at 12 k-points) on 16 vCPUs (AMD EPYC), summing to 4.0 min.", "r²SCAN+rVV10 single point with band energies, 2 runs (5 atoms, bands at 1 k-point): 3 s (75 k-points) and 4 s (144 k-points) on 4 vCPUs (AMD EPYC).", "HSE06 single point with band energies (5 atoms, 144 k-points, bands at 1 k-point): 10 s on 16 vCPUs (AMD EPYC).", "HSE06 single point, 3 runs (cell with vacuum): from 27 s (10 atoms, 9 k-points) to 18 min (30 atoms, 6 k-points) on 16 vCPUs (AMD EPYC), summing to 23 min.", "HSE06 single point, unfinished (60 atoms, 4 k-points, cell with vacuum): 5.0 h on 32 vCPUs (AMD EPYC).", "Together these used 171 vCPU-hours.", "These runs were for 4 cuts of its faces together."]}}